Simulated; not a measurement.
{"fragment": "SiH2CH3", "formula": "SiCH5", "covered_by": "PF3*, 3 in the cell, or 2.6 a nm²", "face": "NiSi(111)", "about": "Part of a network of reactions for the thermal atomic layer deposition of NiSi on itself. The slab was cut from the crystal at rev-vdW-DF2's lattice (a = 5.156, b = 3.364, c = 5.600 Å), and is 8.2 Å thick, with its lowest 57% of atoms held and Ni and Si outermost. In rev-vdW-DF2 it had the lowest surface energy, by only 1 to 3%, of 39 endings of 9 low-index faces that aren't polar, each in its smallest cell, at chemical potentials midway between those of the film's equilibria with its two neighbouring solids. In rev-vdW-DF2's tests of this slab with Cl, CO and an adatom, a finer k-mesh than the energies' moved an energy of adsorption by up to 0.01 eV (0.8%), a wider cell (where the site was the same) by 0.009 eV (0.7%), and more held layers by 0.03 eV (2.3%), where the percentages are of those energies' mean size.", "method": "Plane-wave PAW DFT in our DFT code. rev-vdW-DF2 made the structures and vibrations, from starts that learned potentials proposed, and r²SCAN+rVV10, optB88-vdW and RPBE are single points on those structures. optB88-vdW is close kin to rev-vdW-DF2, so their agreement shows little. RPBE has no dispersion, so it binds large fragments too weakly, to the slab and to each other. A star marks what is adsorbed. Energies are electronic, with no zero-point energy unless they say so. PET-MAD ran with D3 dispersion. The slab is Ni42Si48, with its lowest 51 atoms held, in a cell of 1.16 nm² by 25 Å, with a dipole correction. Its k-mesh is 2×2 shifted for structures and 3×3 shifted for energies, which are extrapolated from a Gaussian smearing of 0.2 eV. Each energy had a search for lower electronic states. rev-vdW-DF2's also tested for a magnet, and the other methods have spin only where it found one. In a bond or a structure the slab's atoms are marked (s) and the layer's (l), and z is from the slab's highest atom under the layer alone. Atoms count as bonded within 1.22 times the sum of their covalent radii plus 0.1 Å, and hollows of different stacking aren't told apart. Wavenumbers are with the slab held still, so by the reduced mass the stretch of a bond to one of its atoms is too low, by up to about half where that atom is much the lighter. The layer is held still too, so the stretch of a heavy atom's bond to one of its light atoms can be several times too low. The layer's copies are spectators, and whatever the equation names is added to them. Every structure has that same count, which stay whole on the slab but are arranged anew, and its energy is taken against the layer alone, as its own search arranged it, which needn't be the lowest way. What is added can squeeze the spectators into the rest of a small cell, which can cost more than on a wide face at this coverage. Only a metal atom that is added, bare or in a complex, may bond to spectators, and not if one of its ligands is their like. Any other bond to one counts as another species, and so as another step. Whether such a layer would form, or last at a process's temperature, isn't tested here.", "the_layer_alone_in_rev-vdW-DF2": {"copies_by_their_bonds": {"P to 1 Ni": 3}}, "known_errors": ["Against 9 binding energies of H, O and small molecules on Ru, Rh and Ir, derived from measurements, the mean absolute error was 0.33 eV (29% of the mean size) in rev-vdW-DF2, 0.49 (43%) in r²SCAN+rVV10, 0.33 (29%) in optB88-vdW and 0.29 (25%) in RPBE. In rev-vdW-DF2, all of them were too strong. RPBE's error is mostly that of NH₃ and two alkanes, which it binds too weakly or not at all. In rev-vdW-DF2, 7 differences between them of over 0.2 eV (0.61 on average) were 25% off, and 100% had the right sign. So rev-vdW-DF2 missed our pass mark (0.2 eV and 25%, with differences under 50% off and 85% right in sign). Trends between faces are barely tested. No measured case had a halogen, a precursor or a large ligand, or was on Mo or a compound.", "That check is of clean faces. Among spectators only two values were checked, water's binding among O on Ru and CO's barrier to burning among O on Rh (with 0.44 of a layer, against the measured 0.5), and the mean absolute error was 0.18 eV (20% of the mean size) in rev-vdW-DF2, 0.33 (37%) in r²SCAN+rVV10, 0.18 (21%) in optB88-vdW and 0.27 (30%) in RPBE. These are too few for a pass.", "A lower arrangement may exist. A fragment that is no step's reactant has seldom had such a start.", "Of 161 random states and tops on covered faces, a search twice as long from another seed found one lower by over 0.1 eV for 29 (18%), by 1.12 eV at most, and only a higher one for 25. It found one for 1 of the 2 that had none.", "In 14 random cases with no spin in the narrower cells, VASP's r²SCAN+rVV10 gave the saddles' heights over their two ends within 0.008 eV of this program's on average (1.0% of their mean size), and 0.04 eV at worst."], "search": "The learned potential PET-MAD relaxed 62 starts, and then 32 changes to the lowest. Some were set aside, as it broke up (2 starts). Another learned potential relaxed the lowest again. DFT relaxed 5 of the proposed structures.", "reaction": "CH4(g) + SiH4(g) → SiH2CH3* + 1.5 H2(g)", "its_energy_eV": {"covered": {"rev-vdW-DF2": -0.43, "r²SCAN+rVV10": -0.5, "optB88-vdW": -0.52, "RPBE": 0.36, "range": "0.88 eV, 194% of their mean size (0.09 eV without RPBE)", "signs": "differ, but only by RPBE's"}, "clean": {"rev-vdW-DF2": -0.72, "r²SCAN+rVV10": -0.8, "optB88-vdW": -0.75, "RPBE": -0.15}}, "rise_from_the_clean_face_eV": {"rev-vdW-DF2": 0.29, "r²SCAN+rVV10": 0.31, "optB88-vdW": 0.23, "RPBE": 0.51, "range": "0.28 eV, 84% of their mean size (0.08 eV without RPBE)", "signs": "agree"}, "in_rev-vdW-DF2": {"bonded": "Si to 1 Si", "bonded_on_the_clean_face": "Si to 1 Si", "bonds_to_the_slab_Å": {"Si5–Si(s)": [2.36]}, "own_bonds_Å": {"C1–H2": 1.1, "C1–H3": 1.1, "C1–H4": 1.1, "C1–Si5": 1.88, "Si5–H6": 1.5, "Si5–H7": 1.5}, "bader_charge_e": 0.19, "bader_charges_e": {"C1": -0.72, "H2": 0.03, "H3": 0.03, "H4": 0.02, "Si5": 2.12, "H6": -0.64, "H7": -0.65}, "work_function_eV": {"the_layer_alone": 5.04, "with_it": 4.85}, "wavenumbers_cm-1": "56 71 128 142 162 280 434 576 646 681 832 862 900 1234 1404 1407 2110 2127 2955 3028 3042", "to_the_nearest_spectators_Å": ["H2–F(l) 2.51", "H3–F(l) 2.53", "Si5–F(l) 3.46"], "structure_Å": "C1 0.00 0.00 3.15; H2 0.34 -1.01 2.89; H3 0.75 0.72 2.79; H4 -0.05 0.08 4.25; Si5 -1.68 0.36 2.39; H6 -2.15 1.73 2.77; H7 -2.70 -0.64 2.85; Si(s) -1.48 0.32 0.04; F(l) -0.61 -3.33 2.73; F(l) 1.16 3.21 2.85; F(l) -5.01 1.11 2.96"}, "run_times": ["a search for a fragment's layers with the learned potential PET-MAD (126 atoms): 3,081 s on 16 vCPUs (AMD EPYC).", "anneals by molecular dynamics, and relaxations with a learned potential, and not DFT (102 atoms): 28 s on one shared H100.", "relaxations with a learned potential, and not DFT, 2 runs (102 to 109 atoms): 2 s each on one shared H100.", "rev-vdW-DF2 relaxation of a slab in our DFT code, 10 runs (102 to 109 atoms): 90 to 299 s each on 16 vCPUs (AMD EPYC, Intel Xeon).", "rev-vdW-DF2 single point on a slab in our DFT code, with a search for lower electronic states, 3 runs (102 to 109 atoms): 101 to 438 s each on 16 vCPUs (AMD EPYC, Intel Xeon).", "a search for a fragment's poses with the learned potential PET-MAD (97 atoms): 258 s on 16 vCPUs (AMD EPYC).", "a search for a fragment's poses among spectators with the learned potential PET-MAD (109 atoms): 404 s on 16 vCPUs (Intel Xeon).", "r²SCAN+rVV10 single point on a slab in our DFT code, with a search for lower electronic states, 2 runs (102 to 109 atoms): 225 to 277 s each on 16 vCPUs (AMD EPYC, Intel Xeon).", "optB88-vdW single point on a slab in our DFT code, with a search for lower electronic states, 2 runs (102 to 109 atoms): 63 to 67 s each on 16 vCPUs (AMD EPYC).", "RPBE single point on a slab in our DFT code, with a search for lower electronic states, 2 runs (102 to 109 atoms): 51 to 100 s each on 16 vCPUs (AMD EPYC, Intel Xeon).", "rev-vdW-DF2 force constants of an adsorbate by finite differences in our DFT code, 2 runs (109 atoms): 273 to 414 s each on 16 vCPUs (AMD EPYC)."]}